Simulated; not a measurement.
{"formula": "BiCu3S3", "space_group": "P2_12_12_1", "property": "point defect", "of": {"defect": "Bi vacancy"}, "method": {"name": "HSE06 supercell at one k-point, with the atoms held where r²SCAN left them after a search in PBEsol, and corrected for its size", "program": "VASP 6.6.1, with our DFT code for the band gap and the permittivities, and pydefect 0.10.1 for the correction"}, "notes": ["Charges from +1 to −3 were calculated, in a supercell of 56 atoms whose images lie 10.2 Å apart. There, at one mean-value k-point, away from Γ, VASP relaxed 24 defect structures with PBEsol, and then, with r²SCAN, the best at each charge that the defect held. A relaxation stops, often at its first step in the second functional, once it is predicted to gain under 4 meV more in the first or 8 meV in the second, and that gain is counted. One that runs out of steps may have up to 50 meV left. The size correction (after Kumagai and Oba) uses a static permittivity of 12.9 to 15.9 by axis.", "Only the nearest neighbours are listed, so longer bonds may be left out.", "The remaining notes are on the crystal's structure and ground state.", "r²SCAN puts Cu's and Ag's filled d levels too high, so such a compound's gap is typically 0.6 to 1.1 eV too narrow, and can close.", "With spin–orbit coupling a gap in r²SCAN is usually too narrow, so it needn't be nearer the real one than the gap without."], "caution": "Some of these results are doubtful; see the notes after them.", "structure": {"cell": {"a": 6.659, "b": 7.73, "c": 10.46}, "sites": [["Bi", "4a", 0.1232, 0.1961, 0.263], ["Cu", "4a", 0.0256, 0.5599, 0.5417], ["Cu", "4a", 0.0645, 0.1734, 0.5962], ["Cu", "4a", 0.1282, 0.3637, 0.9145], ["S", "4a", 0.0932, 0.8088, 0.4271], ["S", "4a", 0.1019, 0.8271, 0.0585], ["S", "4a", 0.118, 0.5514, 0.7491]], "relaxed_in": "r²SCAN", "starting_structure": "a measured one from the Crystallography Open Database"}, "values": {"host_band_gap_eV": 1.71, "stable_charges": null, "transition_levels": [{"charges": "+1/-1", "above_valence_band_eV": null, "below_conduction_band_eV": null}, {"charges": "-1/-2", "above_valence_band_eV": null, "below_conduction_band_eV": null}, {"charges": "-2/-3", "above_valence_band_eV": 0.81, "below_conduction_band_eV": 0.9}]}, "ground_state": {"method": "r²SCAN", "program": "our DFT code", "energy_above_hull_meV_per_atom": 12, "magnetic_order": "none"}, "notes_on_the_results": {"notes": ["VASP then ran HSE06 on five of the defect's structures and on the perfect cell, with the atoms held. Those are the states that were stable in r²SCAN or might become so, and the hybrid hasn't tested any other charge. The valence-band top is the perfect cell's highest level, moved by r²SCAN's step from its k-point to the true top, and the gap of 1.7 eV is HSE06's by our DFT code. These values leave out spin–orbit coupling, which narrows the ground state's gap by 0.38 eV.", "The study in r²SCAN has these doubts. At a charge of −1 the search missed a lower structure, that of the next charge, so its energy and levels aren't settled. That charge may be the lowest in mid-gap, so the energy there isn't settled. The hybrid ran only on its structures, so a level beside a charge of −1 isn't settled here either.", "As the Fermi level rises through the gap, the defect's charge seems to go from +1 to −1, then −2, then −3. (+1/−1) isn't settled, and came out 0.52 eV above the valence-band top and 1.19 eV below the conduction-band bottom. It takes more than one electron at once (negative U), and there the charge 0 lies 0.45 eV higher by a hydrogen-like estimate. (−1/−2) isn't settled, and came out 0.57 eV above the valence-band top and 1.14 eV below the conduction-band bottom. (−2/−3) lies 0.81 eV above the valence-band top and 0.90 eV below the conduction-band bottom.", "Counting from the valence-band top, the study from r²SCAN's energies, in the same gap, has (+1/−1) at 0.47 eV; (−1/−3) at 0.73 eV. Not all of that study's levels are settled.", "At a charge of −3, its 3 nearest S (at first 2.60 Å away) move by up to 0.4 Å outwards and 0.1 Å inwards. At a charge of −2, with one unpaired electron and 64% of the atoms' spin on two S and two Cu, its 3 nearest S (at first 2.60 Å away) move by up to 0.4 Å outwards. At a charge of −1, one S atom nearby moves 1.3 Å towards the site, and then has 2 Cu at 2.20 to 2.27 Å and 1 S at 2.31 Å, while one other S atom moves 0.7 Å away from the site. At a charge of +1, one S atom nearby moves 2.1 Å towards the site, and then has 2 S at 2.15 Å.", "At a charge of −2 a carrier has a wide orbital, which in so small a cell gains up to 0.12 eV too much by exchange with itself, so it may be bound that much less.", "At a charge of +1 and 0 at least one starting structure didn't settle, or rearranged the whole cell, and is left out. At a charge of −1 or above, the vacancy's holes can bond the anions around it in many ways. So further starting structures brought those anions together, or moved one towards the empty site. The most promising new structures, if any, were also relaxed in r²SCAN, and count where it finds them clearly lower. A still lower one isn't ruled out.", "The remaining notes are on the crystal's structure and ground state.", "The ground state's band edges weren't searched for again with spin–orbit coupling, so its gap with that may be too wide."], "on_the_method": {"known_error": "This sort of defect wasn't checked systematically, but donors' levels deeper than 0.1 eV were 0.3 eV from measured ones on average, and anion vacancies' 0.5 eV."}}, "run_times": {"this_property": ["Our DFT code, r²SCAN single point (28 atoms, 24 k-points): 42 s on 4 vCPUs (AMD EPYC).", "Our DFT code, HSE06 single point with band energies (28 atoms, 36 k-points, bands at 4 k-points): 11 min on 32 vCPUs (Intel Xeon).", "Our DFT code, r²SCAN single point with band energies (28 atoms, 54 k-points, bands at 4 k-points): 18 s on 16 vCPUs (Intel Xeon).", "Our DFT code, r²SCAN DFPT Γ-point phonons, permittivity and Born charges with their ground state (28 atoms, 54 k-points, further k-points of its own for the field's response): 6.0 min on 16 vCPUs (AMD EPYC).", "pydefect, finite-size charge corrections, 38 runs: 2 to 5 s each on 4 vCPUs, summing to 1.8 min.", "Its runs, timed or not, include those on the perfect crystal, and the semilocal search for the defect's structures."]}}